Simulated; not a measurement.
{"material": "amorphous SiO₂/largely crystalline HfO₂ with an oxide layer of 75% Yb and 25% Sr", "family": "dipole layers between amorphous silica and largely crystalline hafnia", "design": {"dopant": "Yb", "codopant": "Sr", "share": 25}, "added_cations_1e14_per_cm2": {"Sr": 1.81, "Yb": 5.44}, "method": "Learned potentials made this structure. NEP89 quenched the two films, and PET-MAD relaxed them, and then, with every mass set to 25 u, melted the middle of the stack at 5000 K, held it at 3200 K for 4.5 ps, cooled it to 1400 K in 9 ps and then to 100 K, and relaxed it. r²SCAN in VASP at 420 eV (PAW, Γ point, dipole correction) then relaxed it for up to 12 steps, towards 0.12 eV/Å. Atoms tagged 0 stayed where the potentials put them, and those tagged 2 moved as one body. A threshold shift is the vacuum step of a blank, which is the same stack with a layer of HfO₂, less this stack's. The learned potential is poor for open 4f shells, so it melted Lu in place of Yb, and only the DFT relaxation tells the two apart. There Yb is trivalent, with its 4f electrons held in the core, so their levels are left out of the gap. Our DFT code has no PAW file of Eu, Gd or Yb with 4f in the core, so VASP calculated these cells. The undoped ones are our DFT code's.", "check_against_measurements": "This method missed its check: for six elements, differences between mean shifts were 0.32 V off, where 0.25 was allowed and predicting no change gives 0.44. That supports a large change's direction, and not its size. The other quantities are unchecked. Measured with Sr alone, in other stacks: the most negative of five caps of unknown dose (Kirsch et al., Applied Physics Letters, 2008), whose shifts were 0.25 to 0.6 V in size (Sivasubramani et al., VLSI Symposium 2007). No measured shift was compared for Yb.", "limits": "There is no silicon channel, gate metal or fixed charge, and the layer was put at the interface by hand. The potentials have no explicit long-range electrostatics. PET-MAD's energies favour large dipoles more than r²SCAN's do, so it probably exaggerates differences between layers. The slab's free faces can set its gap. The melt's height is fixed by an assumed volume for each oxide, which the added thickness mostly repeats.", "note": "This is one small glass. Its step scatters from glass to glass by 0.6 to 1.2 V, depending on the layer, so only the mean of many is a prediction. A state's shares are of its weight inside VASP's PAW spheres, and another division would give other shares.", "zero_of_the_shifts": "The blank only adds HfO₂ to HfO₂, which should shift nothing, yet its vacuum step lies 0.26 ± 0.05 V from that of the stack with no layer, for an unknown cause. So the zero of these shifts is unsure by about that much, and those from the blank were mostly more negative than the measured ones.", "threshold_shift_of_all_cells_V": {"mean": -0.468, "standard_error": 0.078, "cells": 127, "mean_from_the_stack_with_no_layer": -0.205}, "r2SCAN": {"vacuum_step_hafnia_less_silica_eV": -0.132, "slab_gap_eV": 3.75, "highest_filled_state_shares": {"O": 0.89, "Si": 0.0, "Hf": 0.04, "Yb": 0.07, "Sr": 0.0}, "lowest_empty_state_shares": {"O": 0.5, "Si": 0.43, "Hf": 0.0, "Yb": 0.03, "Sr": 0.04}, "threshold_shift_V": -0.602, "largest_force_left_eV_per_angstrom": 0.171, "dopants": {"Sr": {"effective_coordination_number": 3.93, "oxygen_bond_angstrom": 2.506, "share_of_its_oxygens_on_Si": 0.78, "share_of_its_oxygens_on_Hf": 0.33}, "Yb": {"effective_coordination_number": 5.34, "oxygen_bond_angstrom": 2.208, "share_of_its_oxygens_on_Si": 0.33, "share_of_its_oxygens_on_Hf": 0.62}}, "Si_O_Si_bridges": 43, "oxygens_on_one_Si": 10, "O_O_bonds": 0}, "structure_from_the_learned_potentials": {"cell_angstrom": [10.5, 10.5, 29.0], "elements": "O O Si O O O O O O O Si O O O Si Si O O Si Si O O Si Si O O Si O Si Si O Si Si Si Si Si O Si Si O Si O Si O O O O O Si O O O O O O Si O O O O O O O Si O O Si O O O O O O Hf Hf Hf O O O Hf O O O O O Hf O O O Hf Hf Hf O O O Hf O O O O O Hf O O O O O O O Hf O O O O Hf O Hf O O Hf Hf O O O Hf O O O O O Hf O Hf Hf Hf Hf O Hf O O O Hf O Hf Yb O Sr O Yb Yb O O O O O Yb Sr O O O Yb Yb O", "tags": "1010001011010010111101101000001110001111111110101111000010000010000101112211222121112211111212222121121221212212111112122111222222211112111222211111111111111111111", "positions_angstrom": [[8.329, 8.887, 10.058], [10.096, 2.97, 6.14], [1.001, 9.445, 11.24], [10.276, 7.886, 8.264], [8.275, 9.634, 7.62], [0.673, 5.413, 7.382], [8.778, 5.703, 9.945], [6.567, 9.819, 5.475], [1.067, 6.359, 9.799], [0.798, 0.332, 12.038], [7.968, 6.648, 6.489], [9.399, 3.445, 15.941], [10.433, 0.871, 7.685], [6.603, 4.826, 8.481], [6.288, 6.631, 12.287], [10.237, 1.318, 6.13], [4.661, 2.337, 17.989], [8.101, 9.904, 12.635], [9.204, 2.054, 15.107], [1.796, 5.21, 10.64], [8.426, 7.992, 5.634], [2.569, 1.293, 13.616], [2.863, 4.822, 14.718], [3.906, 7.888, 8.039], [2.863, 6.14, 11.455], [9.047, 0.356, 5.506], [1.273, 0.52, 8.516], [5.052, 3.951, 6.66], [8.095, 9.594, 6.007], [8.754, 8.41, 8.572], [3.639, 4.016, 16.018], [3.565, 7.628, 11.184], [3.172, 2.624, 9.83], [2.573, 0.771, 5.976], [4.541, 2.48, 7.111], [5.128, 10.182, 6.14], [2.423, 8.72, 11.617], [1.044, 0.701, 13.611], [8.603, 8.719, 11.677], [6.441, 5.779, 13.628], [7.275, 5.002, 9.943], [4.961, 7.592, 12.058], [3.572, 2.407, 13.002], [2.713, 4.174, 9.829], [3.677, 2.242, 11.331], [2.347, 10.496, 7.412], [9.022, 0.69, 16.017], [4.578, 6.407, 7.89], [9.536, 4.252, 10.067], [0.38, 4.314, 11.008], [6.235, 5.604, 10.984], [8.058, 3.574, 10.594], [7.896, 7.128, 8.058], [5.435, 1.147, 6.822], [3.135, 2.264, 6.314], [9.962, 4.317, 7.103], [7.815, 2.279, 14.284], [4.354, 2.448, 8.717], [2.32, 7.533, 7.801], [6.473, 6.124, 6.132], [8.878, 5.3, 6.379], [1.109, 0.936, 5.295], [4.009, 8.122, 9.666], [0.96, 6.769, 8.276], [9.624, 3.639, 8.549], [4.681, 8.892, 7.026], [5.628, 5.337, 7.283], [1.884, 1.784, 9.326], [3.78, 10.468, 5.216], [10.243, 8.48, 11.669], [10.453, 1.843, 14.06], [0.993, 9.881, 9.654], [5.75, 5.779, 21.773], [7.005, 2.277, 23.354], [8.195, 4.031, 17.596], [6.034, 2.269, 19.504], [8.473, 5.781, 21.96], [5.751, 2.278, 21.772], [5.713, 0.528, 23.729], [3.266, 7.533, 18.544], [5.711, 7.534, 23.729], [1.828, 0.646, 20.179], [2.127, 2.733, 18.614], [2.619, 7.893, 16.555], [0.458, 4.029, 23.721], [9.589, 7.529, 22.247], [0.92, 9.917, 14.542], [9.742, 7.485, 20.056], [7.109, 4.018, 19.491], [3.165, 0.871, 18.622], [8.693, 0.708, 18.136], [7.007, 9.276, 23.354], [7.121, 0.504, 19.568], [3.225, 2.28, 21.968], [5.753, 9.274, 21.771], [9.588, 4.029, 22.246], [0.459, 0.529, 23.722], [4.673, 5.909, 17.959], [8.475, 9.278, 21.96], [4.542, 4.11, 19.963], [7.32, 5.95, 17.858], [4.337, 7.532, 22.259], [0.179, 8.279, 17.868], [8.154, 7.527, 23.777], [2.9, 4.029, 23.781], [4.638, 7.487, 20.134], [5.712, 4.032, 23.729], [2.064, 5.644, 18.228], [8.152, 4.029, 23.773], [1.75, 9.278, 23.354], [10.388, 4.067, 20.22], [0.458, 7.529, 23.722], [4.93, 8.949, 18.025], [9.426, 2.573, 18.458], [6.038, 5.836, 19.545], [6.819, 4.234, 16.036], [0.464, 2.14, 19.673], [0.501, 5.773, 21.765], [9.86, 5.609, 17.989], [1.751, 5.777, 23.353], [7.006, 5.779, 23.354], [1.848, 7.49, 20.004], [4.629, 0.566, 20.036], [3.154, 0.388, 16.635], [9.588, 0.53, 22.248], [3.223, 9.282, 21.968], [2.899, 0.53, 23.784], [3.223, 5.781, 21.967], [0.498, 2.277, 21.766], [8.154, 0.528, 23.776], [4.339, 0.53, 22.26], [9.693, 0.413, 20.14], [8.693, 7.451, 18.112], [0.756, 9.372, 19.675], [6.041, 9.262, 19.644], [4.339, 4.032, 22.257], [9.162, 7.272, 15.914], [3.522, 4.115, 18.076], [1.307, 5.173, 15.017], [0.5, 9.274, 21.766], [8.471, 2.278, 21.96], [1.752, 2.279, 23.353], [2.897, 7.529, 23.782], [0.54, 5.903, 19.681], [0.764, 6.558, 16.478], [2.944, 3.854, 13.38], [8.717, 5.269, 14.376], [5.058, 2.213, 13.585], [5.547, 5.961, 15.673], [4.57, 9.318, 15.989], [6.147, 7.958, 15.508], [7.963, 9.288, 17.617], [7.166, 7.615, 19.67], [2.497, 9.425, 18.626], [7.169, 2.133, 17.62], [1.331, 9.747, 16.566], [7.032, 1.552, 12.228], [7.763, 7.389, 12.179], [3.778, 6.119, 14.582], [6.13, 0.148, 15.536], [5.914, 2.264, 15.654], [7.788, 9.283, 15.372], [0.348, 0.413, 18.057]]}, "structure_after_r2SCAN": {"cell_angstrom": [10.5, 10.5, 29.0], "elements": "O O Si O O O O O O O Si O O O Si Si O O Si Si O O Si Si O O Si O Si Si O Si Si Si Si Si O Si Si O Si O Si O O O O O Si O O O O O O Si O O O O O O O Si O O Si O O O O O O Hf Hf Hf O O O Hf O O O O O Hf O O O Hf Hf Hf O O O Hf O O O O O Hf O O O O O O O Hf O O O O Hf O Hf O O Hf Hf O O O Hf O O O O O Hf O Hf Hf Hf Hf O Hf O O O Hf O Hf Yb O Sr O Yb Yb O O O O O Yb Sr O O O Yb Yb O", "tags": "1010001011010010111101101000001110001111111110101111000010000010000101112211222121112211111212222121121221212212111112122111222222211112111222211111111111111111111", "positions_angstrom": [[8.378, 8.946, 10.042], [10.096, 2.97, 6.14], [1.052, 9.513, 11.187], [10.276, 7.886, 8.264], [8.275, 9.634, 7.62], [0.673, 5.413, 7.382], [8.828, 5.748, 9.914], [6.567, 9.819, 5.475], [1.06, 6.354, 9.798], [0.801, 0.491, 11.778], [7.968, 6.648, 6.489], [9.418, 3.766, 15.562], [10.433, 0.871, 7.685], [6.603, 4.826, 8.481], [6.322, 6.76, 12.181], [10.237, 1.318, 6.13], [4.75, 2.666, 17.584], [8.184, 9.971, 12.622], [9.142, 2.376, 14.75], [1.828, 5.243, 10.666], [8.426, 7.992, 5.634], [2.414, 1.568, 13.476], [2.895, 5.135, 14.357], [3.906, 7.888, 8.039], [2.91, 6.246, 11.378], [9.047, 0.356, 5.506], [1.273, 0.52, 8.516], [5.052, 3.951, 6.66], [8.095, 9.594, 6.007], [8.754, 8.41, 8.572], [3.582, 4.293, 15.656], [3.6, 7.728, 11.161], [3.142, 2.656, 9.78], [2.573, 0.771, 5.976], [4.541, 2.48, 7.111], [5.128, 10.182, 6.14], [2.478, 8.833, 11.617], [0.91, 0.969, 13.333], [8.681, 8.793, 11.65], [6.505, 5.813, 13.437], [7.306, 5.073, 9.911], [5.029, 7.764, 11.978], [3.488, 2.603, 12.861], [2.706, 4.21, 9.802], [3.668, 2.244, 11.243], [2.347, 10.496, 7.412], [9.029, 1.02, 15.66], [4.578, 6.407, 7.89], [9.551, 4.274, 10.07], [0.392, 4.34, 11.021], [6.248, 5.813, 10.832], [8.044, 3.66, 10.594], [7.896, 7.128, 8.058], [5.435, 1.147, 6.822], [3.135, 2.264, 6.314], [9.962, 4.317, 7.103], [7.742, 2.621, 13.98], [4.354, 2.448, 8.717], [2.32, 7.533, 7.801], [6.473, 6.124, 6.132], [8.878, 5.3, 6.379], [1.109, 0.936, 5.295], [4.018, 8.205, 9.634], [0.96, 6.769, 8.276], [9.624, 3.639, 8.549], [4.681, 8.892, 7.026], [5.628, 5.337, 7.283], [1.857, 1.818, 9.274], [3.78, 10.468, 5.216], [10.311, 8.549, 11.658], [10.324, 2.144, 13.626], [1.048, 9.826, 9.581], [5.853, 6.103, 21.314], [7.107, 2.601, 22.895], [8.26, 4.34, 17.239], [6.132, 2.558, 19.11], [8.576, 6.105, 21.5], [5.853, 2.601, 21.313], [5.815, 0.852, 23.27], [3.362, 7.859, 18.121], [5.814, 7.858, 23.269], [1.92, 0.965, 19.742], [2.221, 3.047, 18.208], [2.702, 8.211, 16.139], [0.561, 4.353, 23.261], [9.692, 7.853, 21.788], [0.725, 10.184, 14.251], [9.834, 7.796, 19.62], [7.167, 4.332, 19.085], [3.262, 1.188, 18.21], [8.779, 1.005, 17.763], [7.11, 9.6, 22.895], [7.22, 0.806, 19.21], [3.328, 2.604, 21.509], [5.856, 9.598, 21.311], [9.69, 4.353, 21.787], [0.561, 0.852, 23.262], [4.743, 6.218, 17.56], [8.577, 9.602, 21.501], [4.609, 4.437, 19.549], [7.394, 6.278, 17.452], [4.44, 7.856, 21.799], [0.26, 8.624, 17.443], [8.257, 7.851, 23.318], [3.002, 4.353, 23.321], [4.731, 7.812, 19.692], [5.814, 4.355, 23.27], [2.148, 5.958, 17.815], [8.255, 4.353, 23.313], [1.852, 9.602, 22.895], [10.481, 4.389, 19.765], [0.56, 7.853, 23.262], [5.048, 9.234, 17.59], [9.488, 2.873, 18.063], [6.116, 6.156, 19.134], [6.773, 4.444, 15.839], [0.561, 2.463, 19.226], [0.604, 6.097, 21.305], [9.936, 5.945, 17.573], [1.854, 6.101, 22.894], [7.109, 6.103, 22.894], [1.931, 7.818, 19.551], [4.729, 0.884, 19.591], [3.317, 0.691, 16.228], [9.691, 0.854, 21.789], [3.325, 9.606, 21.509], [3.001, 0.854, 23.324], [3.326, 6.105, 21.508], [0.6, 2.601, 21.307], [8.257, 0.852, 23.316], [4.442, 0.854, 21.8], [9.802, 0.714, 19.692], [8.768, 7.763, 17.74], [0.872, 9.69, 19.247], [6.158, 9.564, 19.205], [4.442, 4.356, 21.798], [9.228, 7.586, 15.506], [3.578, 4.433, 17.698], [1.336, 5.558, 14.554], [0.602, 9.598, 21.307], [8.574, 2.602, 21.501], [1.854, 2.603, 22.893], [3.0, 7.853, 23.322], [0.632, 6.221, 19.245], [0.826, 6.903, 16.078], [2.903, 4.113, 13.024], [8.89, 5.556, 13.951], [4.937, 2.421, 13.488], [5.65, 6.23, 15.411], [4.69, 9.579, 15.558], [6.255, 8.222, 15.086], [8.034, 9.593, 17.266], [7.256, 7.912, 19.276], [2.612, 9.748, 18.212], [7.25, 2.381, 17.286], [1.459, 10.077, 16.189], [6.811, 1.52, 12.201], [7.831, 7.471, 12.123], [3.889, 6.374, 14.232], [6.233, 0.408, 15.054], [5.884, 2.506, 15.468], [7.933, 9.526, 14.974], [0.474, 0.774, 17.626]]}, "run_times": ["melt and quench of 2 cells with the learned potential PET-MAD, 64 runs (163 atoms): 2,283 to 5,986 s each on 4 vCPUs (AMD EPYC, Intel Xeon).", "r²SCAN relaxation in VASP, 127 runs (163 atoms): 1,312 to 5,011 s each on 16 vCPUs (AMD EPYC, Intel Xeon).", "HSE06 single point in VASP, 4 runs (163 atoms): 970 to 1,998 s each on 16 vCPUs (AMD EPYC)."]}